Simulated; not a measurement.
{"formula": "BaAg6Te4", "space_group": "Cm", "property": "effective masses", "method": {"name": "r²SCAN+rVV10 without spin–orbit coupling or phonons, as the bare bands' conductivity masses, averaged over each edge's carriers at 300 K", "program": "The DFT code and BoltzTraP2 26.3.1"}, "notes": ["A carrier's mass is the harmonic mean over directions.", "The distance to the next band is the least at one k-point, among the states within 0.1 eV of the edge.", "Spin–orbit coupling on its heavy atoms can change the masses markedly.", "The remaining notes are on the crystal's structure and ground state.", "r²SCAN+rVV10 puts Cu's and Ag's filled d levels too high, so such a compound's gap is typically 0.6 to 1.1 eV too narrow, and can close."], "caution": "Some of these results are doubtful; see the notes after them.", "structure": {"cell": {"a": 10.076, "b": 10.089, "c": 7.342, "beta": 127.37}, "sites": [["Ag", "2a", 0, 0, 0], ["Ag", "2a", 0.3083, 0, 0.6148], ["Ag", "4b", 0.0931, 0.25, 0.9002], ["Ag", "4b", 0.4282, 0.1433, 0.4034], ["Ba", "2a", 0.8618, 0, 0.3947], ["Te", "2a", 0.2475, 0, 0.9349], ["Te", "2a", 0.668, 0, 0.8151], ["Te", "4b", 0.1238, 0.2245, 0.317]], "relaxed_in": "r²SCAN+rVV10", "starting_structure": "a calculated one from the Alexandria database"}, "values": {"electron_mass_mₑ": 0.11, "electron_masses_by_direction_mₑ": {"along b": 0.08, "at 6° from the normal to the bc plane": 0.1, "at 6° from c": 0.21}, "electron_density_of_states_mass_mₑ": 0.11, "effective_density_of_conduction_states_at_300_K_per_cm3": 8.7e+17, "conduction_bottom_at": "Γ", "distance_to_the_next_conduction_band_eV": 1.13, "hole_mass_mₑ": 0.3, "hole_masses_by_direction_mₑ": {"along b": 0.13, "at 5° from c": 0.77, "at 5° from the normal to the bc plane": 1.2}, "hole_density_of_states_mass_mₑ": 0.44, "effective_density_of_valence_states_at_300_K_per_cm3": 7.4e+18, "valence_top_at": "Γ", "distance_to_the_next_valence_band_eV": 0.21}, "ground_state": {"method": "r²SCAN+rVV10", "program": "dft", "energy_above_hull_meV_per_atom": 79, "magnetic_order": "none"}, "notes_on_the_results": {"notes": ["The gap of these bands, 0.28 eV, is well under HSE06's with spin–orbit coupling, 0.53, so a light band's mass is probably too light."], "on_the_method": {"known_error": "These bands' gap is far from HSE06's, which our tests don't cover, and a light band's mass can then be off by a factor of two or more."}}, "run_times": {"this_property": ["r²SCAN+rVV10 single point with band energies, 6 runs (11 atoms, 72 k-points): from 16 s (bands at 55 k-points) to 45 s (bands at 255 k-points) on 16 vCPUs (AMD EPYC), summing to 3.4 min.", "BoltzTraP2, band interpolation and Boltzmann transport (11 atoms, 3 bands, 759 irreducible k-points): 31 s on 4 vCPUs (AMD EPYC).", "Together these used 57 vCPU-minutes."]}}